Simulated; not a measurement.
{"formula": "Sr3EuN2Cl2", "space_group": "Cm", "property": "relaxed structure and formation energy", "method": {"name": "r²SCAN", "program": "dft", "known_error": "On compounds other than oxides and halides in our tests, it missed measured formation enthalpies by 0.06 eV per atom and volumes by 1.6% on average. Its competing phases and elements may have used any of our builds. Put on one zero, their energies agreed within 0.13 meV per atom in nine of ten, but about one magnetic run in fifty ended in another state."}, "notes": ["A learned potential took the relaxation's first steps, and DFT finished it. No distortion of lower symmetry was looked for, except any that an order of spins or orbitals brings, so the crystal may be unstable against one.", "The hull is built from a list of measured and predicted phases of these elements, in the same method. Most of those were relaxed by a learned potential and then loosely by DFT, which in a few left the potential's cell as it was.", "A label such as Sr1 counts that element's sites, in the structure's order.", "Our list of phases has no other structure of this formula, so none was compared.", "r²SCAN can make the volume of a compound of divalent Eu 5% too small.", "r²SCAN can choose the wrong magnetic order, or give one to a crystal that really has none."], "caution": "Some of these results are doubtful; see the notes after them.", "values": {"formation_energy_eV_per_atom": -1.698, "energy_above_hull_meV_per_atom": 9, "cohesive_energy_eV_per_atom": 4.17, "band_gap_eV": 0.07, "gap_is_direct": false, "least_direct_gap_eV": 0.09, "density_g_per_cm3": 4.73, "volume_Å3_per_atom": 22.56, "magnetic_order": "ferromagnetic", "kind_of_order_is_decided_in_this_method": false, "net_moment_μB_per_formula_unit": 7.0, "dimensions_of_bonding": 3, "is_polar": true, "nearest_neighbours_Å": {"Eu–N": 2.51, "Sr–N": 2.61, "Sr–Cl": 3.08}, "neighbours": {"Sr1, Sr2 and Sr3": "3 N at 2.61 to 2.64 Å and 3 Cl at 3.08 to 3.10 Å [SrN₃Cl₃ octahedron, angles 76 to 96°]", "Eu": "3 N (1 at 2.51 and 2 at 2.55 Å) and 3 Cl (2 at 3.13 and 1 at 3.16 Å) [EuN₃Cl₃ octahedron, angles 75 to 98°]", "N1": "2 Eu at 2.55 Å and 4 Sr (1 at 2.61, 2 at 2.63 and 1 at 2.64 Å)", "N2": "1 Eu at 2.51 Å and 5 Sr (2 at 2.61, 2 at 2.62 and 1 at 2.63 Å)", "Cl1": "4 Sr (1 at 3.09 and 3 at 3.10 Å) and 2 Eu at 3.13 Å", "Cl2": "5 Sr (1 at 3.08, 2 at 3.09 and 2 at 3.10 Å) and 1 Eu at 3.16 Å"}, "shortest_distances_of_other_pairs_Å": {"Sr–Eu": 3.45, "Sr–Sr": 3.51, "Eu–Eu": 3.85}, "lowest_mixture_of_other_formulas": [{"formula": "Sr2NCl", "space_group": "R-3m", "share_of_atoms": 0.75, "formation_energy_eV_per_atom": -1.68, "structure_is_from": "the Materials Project"}, {"formula": "Eu2NCl", "space_group": "R-3m", "share_of_atoms": 0.25, "formation_energy_eV_per_atom": -1.784, "structure_is_by_analogy": true}], "energy_above_that_mixture_meV_per_atom": 9}, "structure": {"cell": {"a": 14.213, "b": 3.854, "c": 6.671, "beta": 98.93}, "sites": [["Sr", "2a", 0, 0, 0], ["Sr", "2a", 0.1963, 0, 0.7345], ["Sr", "2a", 0.5031, 0, 0.5024], ["Eu", "2a", 0.6897, 0, 0.2272], ["N", "2a", 0.1004, 0, 0.362], ["N", "2a", 0.5994, 0, 0.8732], ["Cl", "2a", 0.3477, 0, 0.1203], ["Cl", "2a", 0.8494, 0, 0.6143]], "relaxed_in": "r²SCAN", "before_relaxation": {"source": "a calculated one, made by putting other elements into a structure from the Materials Project or the Crystallography Open Database and relaxing it with the learned potential PET-OMat", "space_group": "Cm", "cell": {"a": 14.3, "b": 3.871, "c": 6.707, "beta": 98.96}, "sites": [["Sr", "2a", 0, 0, 0], ["Sr", "2a", 0.1974, 0, 0.7358], ["Sr", "2a", 0.5035, 0, 0.5031], ["Eu", "2a", 0.6892, 0, 0.2271], ["N", "2a", 0.1021, 0, 0.3607], ["N", "2a", 0.6002, 0, 0.8751], ["Cl", "2a", 0.3472, 0, 0.1215], ["Cl", "2a", 0.8496, 0, 0.6132]]}}, "notes_on_the_results": {"notes": ["Through their 3 N and 3 Cl, Sr1 and Sr3 each share edges with 9 Sr and 3 Eu, and corners with 3 Sr (Sr–N/Cl–Sr 178 to 179°) and 3 Eu. Through its 3 N and 3 Cl, Sr2 shares edges with 8 Sr and 4 Eu, and corners with 6 Sr (Sr–N/Cl–Sr 178 to 179°). Through its 3 N and 3 Cl, Eu shares edges with 10 Sr and 2 Eu, and corners with 6 Sr.", "The formation energy is relative to fcc Sr (ferromagnetic in r²SCAN, unlike the real metal; the moments lower that metal by about 8 meV per Sr atom), distorted bcc Eu (antiferromagnetic in r²SCAN), N₂ molecules and Cl₂ molecules.", "The magnetic order is undecided, since the lowest states are too close to rank with confidence.", "The band gap is indirect, from the zone-boundary point k = (0.5, 0.5, 0) to the zone-boundary point k = (1, 0, 0). Both edges of the gap belong to the majority spin. The least direct gap within one spin lies at the zone-boundary point k = (1, 0, 0). r²SCAN puts europium's filled 4f states too high, so the real gap may be much wider than r²SCAN's. Here k is in the reciprocal axes of the conventional cell."]}, "run_times": {"relaxation_and_ground_state": ["r²SCAN single point, 3 runs (8 atoms, spin-polarised): from 32 s (60 k-points) to 59 s (192 k-points, light settings) on 4 vCPUs (Intel Xeon), summing to 2.5 min.", "r²SCAN single point, 9 runs (spin-polarised): from 14 s (8 atoms, 288 k-points, light settings) to 90 s (16 atoms, 270 k-points) on 16 vCPUs, summing to 5.0 min.", "r²SCAN relaxation (8 atoms, 240 k-points, spin-polarised, 5 steps): 43 s on 16 vCPUs (Intel Xeon).", "r²SCAN single point with band energies, 3 runs (8 atoms, 540 k-points, spin-polarised): from 50 s (bands at 67 k-points) to 59 s (bands at 367 k-points) on 16 vCPUs (Intel Xeon), summing to 2.8 min.", "Together these used 2.4 vCPU-hours."]}}